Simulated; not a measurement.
{"formula": "NbNi4B2", "space_group": "Cmmm", "property": "optical response and colour of a metal", "method": {"name": "r²SCAN", "program": "dft", "known_error": "In our tests on 21 metals, its reflectance near 633 nm missed the measured one by 4 percentage points in the median, but by 19 to 28 in copper, TiN and AuAl₂, and in an earlier test by 38 in VN."}, "notes": ["The spectrum is that of independent particles, without local fields or spin–orbit coupling. The free electrons' damping isn't calculated, but taken as 0.1 eV. The transitions between bands are smeared by 0.1 eV, and their lifetimes, which would smooth peaks and dips, are left out.", "A reflectance is a flat surface's at normal incidence, and the colour is that of its mirror reflection in daylight. They and ε are means over polarisations. The film is free-standing and has that mean ε, and the sunlight is AM1.5G. The sphere is far smaller than the wavelength, and a value for a range is a mean over photon energy.", "These are the figures of the magnetic order that is given, and can change much with that order. The plasma energy and colour can be far off if the moments are false.", "The lowest plasmon is taken as the first energy at which ε₁ rises through zero with an ε₂ under 2, or under 5 if that zero is sharp. The strongest peak of energy loss can lie far higher. Over 8 eV ε₁ often grazes zero, so the plasmon can be many eV wide, and another zero could have counted. Its energy hasn't been tested against measurement."], "caution": "The crystal's structure or ground state is in some doubt; see the notes after the results.", "values": {"unscreened_plasma_energy_of_free_electrons_eV": 4.98, "least_unscreened_plasma_energy_over_polarisations_eV": 4.83, "polarisation_of_plasmon_and_onset": "none, as they are those of the mean ε", "lowest_plasmon_eV": 19.8, "interband_onset_eV": null, "reflectance_percent": {"450 nm": 55, "550 nm": 63, "633 nm": 64, "650 nm": 64}, "permittivity_at_633_nm": {"ε1": -8.2, "ε2": 25}, "interband_ε2": {"0.5 eV": 107, "0.75 eV": 63, "1 eV": 43, "1.25 eV": 31, "1.5 eV": 27, "2 eV": 24, "3 eV": 14, "5 eV": 7.4}, "plasmonic_quality_−ε1/ε2_at_633_nm": 0.33, "colour_CIELAB": {"L*": 83, "a*": -1, "b*": 6, "C*": 6}, "sunlight_absorbed_by_an_opaque_piece_percent": 33, "daylight_through_a_10_nm_film_percent": 21, "width_of_hyperbolic_range_eV": 0.0, "absorption_of_a_small_sphere_in_water_um2_per_um3": {"400 to 700 nm": 15, "700 to 1350 nm": 4.2}, "mean_interband_ε2_from_800_to_2500_nm": 49}, "structure": {"cell": {"a": 3.362, "b": 12.216, "c": 3.358}, "sites": [["Nb", "2a", 0, 0, 0], ["Ni", "4i", 0, 0.3261, 0], ["Ni", "4j", 0, 0.1737, 0.5], ["B", "4j", 0, 0.4281, 0.5]], "relaxed_in": "r²SCAN", "starting_structure": "a calculated one from the Alexandria database"}, "ground_state": {"method": "r²SCAN", "program": "dft", "energy_above_hull_meV_per_atom": 59, "magnetic_order": "ferromagnetic", "kind_of_order_is_decided_in_this_method": false}, "notes_on_the_results": {"notes": ["The free electrons' plasma energy is 4.98 eV (5.0 along a, 4.8 along b and 5.1 along c). The mean ε₁ first rises through zero at 12.64 eV, but with an ε₂ of 2.9 that is too damped to count as a plasmon. With such a loss a zero counts only if its width is under a fifth of its energy, and this one's width is more than that energy. The lowest zero that is sharp, or has little loss, is the plasmon at 19.80 eV.", "The mean ε₂ of the transitions between bands is already over 1 at 0.3 eV, the lowest energy that is looked at, so no onset is given. A clear window, in which it stays under 1 just above the plasmon, is looked for only where the plasmon lies under 5 eV.", "The absorption of a small sphere of it in water has no strong, clear peak between 0.5 and 5 eV, but rises to 61 μm² per μm³ by 5 eV. The sphere's plasmon needs ε₁ near −3.5 and a small ε₂.", "From 4.86 eV to 5.73 eV, ε₁ is negative for one polarisation and positive for another, and that is the widest of several such stretches. But to count as hyperbolic it has to be larger in size than ε₂ in both, and no such range is 0.05 eV wide. Within that stretch it comes nearest at 5.08 eV, where ε is −0.85 + 7.1i along a, 1.0 + 7.5i along b and −1.4 + 7.7i along c.", "The remaining notes are on the crystal's structure and ground state.", "The magnetic order is undecided, since the lowest states are too close to rank with confidence. DFT often gives a metal weak moments that the real one lacks, so this one's may not be real."]}, "run_times": {"this_property": ["r²SCAN single point with independent-particle optics (7 atoms, 1,280 k-points, 97 bands, k·p interpolation between the k-points, spin-polarised): 60 s on 16 vCPUs (AMD EPYC)."]}}